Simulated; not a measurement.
{"material": "P6/mmm LaCu₂(10-11) on P4₂/nmc Nb₄O₅(101)", "family": "joints between two conductors", "design": {"substrate": "Nb4O5", "film": "LaCu2", "fit": 1}, "method": "One abrupt interface between two stoichiometric slabs in vacuum, at 0 K, with the film strained to the substrate. Indices are on the axes of each space group's standard setting. Each crystal was relaxed beforehand in r²SCAN+rVV10 in VASP. The learned potential PET-MAD ranked its faces and endings, and with D3 chose the arrangement, and but for magnetic metals and some other magnets set the film's thinning and inner displacements and each slab's far face, which DFT holds as they are. r²SCAN+rVV10 in our DFT code (PAW, 480 eV, dipole correction) relaxed up to 6 Å on each side of the interface, and the same atoms of each slab alone, for up to three pairs of endings. The values are those of the pair with the highest work of separation less the cost of its two cuts, which is the potential's less what the bare slabs gain in DFT.", "check_against_measurements": {"summary": "The works were compared with published values for 30 pairs. The 6 pairs of solid elements, whose values rest on estimated surface energies, were 0.27 J/m² off (root mean square), but the 24 of a metal on a carbide, nitride or boride, mostly measured as liquid drops and then raised by 28% (the median by which the solid metals' calculated surface energies exceed their liquids' measured surface tensions), were 1.3 J/m² too high on average, and their differences hardly beat predicting none (1.15 against 1.26 J/m²). The work functions of 41 faces, nearly all of elements, were 0.31 eV off, and 0.11 eV too low on average. Works between other compounds, and the distance, are unchecked. About a fifth of the library was added after this comparison: most of its magnets, ordered alloys and semimetals, every crystal of over 24 atoms, and those with Pr, Nd or a noble gas.", "properties": {"work of separation": {"bar": "missed, with an error in a change of 1.18 J/m², against a bar of 0.45 and 1.44 for predicting no change", "least_change_taken_as_resolved": "1.45 J/m²"}, "contact potential": {"bar": "missed, with an error in a change of 0.41 eV, against a bar of 0.30 and 0.82 for predicting no change", "least_change_taken_as_resolved": "0.45 eV"}}}, "warnings": ["Nothing tests how far the two crystals would react in time, or whether this interface could be grown. Other faces, endings or oxygen contents can give very different values."], "caution": "Some of these results are doubtful; see the notes after them.", "substrate": {"formula": "Nb4O5", "space_group": "P4_2/nmc", "lattice_lengths_A": [6.645, 6.645, 4.8], "face": "(101)", "cells_in_the_ending": 1, "outer_planes_before_relaxing": "O, Nb at 0.4 Å, Nb₂ at 0.8 Å, O₄ at 1.1 Å (the cut goes through a plane of O₂, and leaves it partly filled, with O)", "on_the_relaxed_bare_face": "each element's outermost atom lies at a depth of 0.0 Å for O and 1.1 Å for Nb", "bare_work_function_eV": 4.07}, "film": {"formula": "LaCu2", "space_group": "P6/mmm", "lattice_lengths_A": [4.283, 4.283, 3.848], "face": "(10-11)", "cells_in_the_ending": 1, "outer_planes_before_relaxing": "Cu, La at 0.4 Å, Cu at 0.9 Å, Cu at 2.7 Å", "on_the_relaxed_bare_face": "each element's outermost atom lies at a depth of 0.0 Å for La and 0.3 Å for Cu", "note": "The lattice lengths are the unstrained crystal's, and the bare levels the strained film's.", "bare_work_function_eV": 2.79}, "fit": "5 cells of LaCu₂(10-11) on 2 of Nb₄O₅(101), with [1-10-1] along [10-1], in 108.9 Å² and 183 atoms; the film is strained by −1.4% and −3.5% in the plane and +3.7% along its normal", "values": {"work_of_separation_J_per_m2": 2.26, "shortest_distance_across_A": 1.99, "contact_potential_eV": -1.28}, "standard_errors": {}, "definitions": {"work_of_separation_J_per_m2": "The energy to part the interface into two relaxed slabs, with the film still strained.", "shortest_distance_across_A": "The shortest distance between an atom of the substrate and one of the film.", "contact_potential_eV": "The film's work function less the substrate's, on the bare faces that join."}, "search": ["the learned potential PET-MAD, with D3's dispersion, relaxed 32 placings of 2 pairs of endings, and has a work of separation of 2.46 J/m² for this one", "Nb₄O₅ ends, before relaxing and in one cell of its face, in O, Nb at 0.4 Å, Nb₂ at 0.8 Å, O₄ at 1.1 Å (the cut goes through a plane of O₂, and leaves it partly filled, with O)", "LaCu₂ ends, before relaxing and in one cell of its face, in Cu, La at 0.4 Å, Cu at 0.9 Å, Cu at 2.7 Å"], "other_endings": ["in the same DFT with Nb₄O₅ ending in Nb, O₄ at 0.8 Å, Nb₂ at 1.1 Å, Nb at 1.6 Å (the cut goes through a plane of Nb₂, and leaves it partly filled, with Nb), which ranks 0.09 J/m² behind: contact potential −0.69 eV and work of separation 2.34 J/m², with a bare work function of 3.48 eV for Nb₄O₅ and Cu–O nearest across (its joined cell's furthest atom, of Cu, moved 2.75 Å; less sure, for a rearranged joined cell and a rearranged bare slab)"], "bonding": "shortest distance across 1.99 Å (Cu–O, the film's atom first); contacts within 1.17 times their covalent radii and 0.7 Å of both atoms' shortest: Cu–O 0.9 per nm² at 1.99 Å, La–O 8.3 per nm² at 2.31–2.75 Å, Cu–Nb 8.3 per nm² at 2.49–3.41 Å", "structure": {"cell_A": [[0.0, 8.197, 0.0], [-13.29, 0.0, 0.0], [0.0, 0.0, 38.4]], "symbols": "O Nb Nb Nb O O O O Nb Nb O O O O Nb Nb Nb O O Nb Nb Nb O O O O Nb Nb O O O O Nb Nb Nb O O Nb Nb Nb O O O O Nb Nb O O O O Nb Nb Nb O O Nb Nb Nb O O O O Nb Nb O O O O Nb Nb Nb O O Nb Nb Nb O O O O Nb Nb O O O O Nb Nb Nb O O Nb Nb Nb O O O O Nb Nb O O O O Nb Nb Nb O Cu La Cu Cu La Cu Cu La Cu Cu La Cu Cu La Cu Cu La Cu Cu La Cu Cu La Cu Cu La Cu Cu La Cu Cu La Cu Cu La Cu Cu La Cu Cu La Cu Cu La Cu Cu La Cu Cu La Cu Cu La Cu Cu La Cu Cu La Cu Cu La Cu Cu La Cu Cu La Cu Cu La Cu Cu La Cu", "substrate_atoms": 108, "positions_from_the_learned_potential_A": [[-6.64, 6.95, 7.11], [-6.64, 0.78, 7.68], [-4.74, 6.46, 8.01], [-1.89, 6.46, 8.01], [-1.43, 4.54, 8.08], [-1.86, 0.4, 8.09], [-4.78, 0.4, 8.09], [-5.21, 4.54, 8.09], [-6.64, 3.36, 9.04], [-3.32, 4.12, 9.0], [-1.92, 2.77, 9.82], [-1.44, 6.83, 9.89], [-5.21, 6.83, 9.88], [-4.72, 2.76, 9.82], [-5.25, 0.78, 10.13], [-1.39, 0.78, 10.13], [-3.32, 6.16, 10.64], [-6.64, 4.17, 10.92], [-3.32, 0.19, 10.92], [-6.64, 6.43, 11.38], [-4.67, 3.64, 11.79], [-1.98, 3.64, 11.8], [-1.41, 1.68, 12.08], [-1.89, 5.76, 12.09], [-4.75, 5.76, 12.09], [-5.23, 1.68, 12.08], [-6.64, 0.39, 12.92], [-3.32, 1.13, 12.93], [-1.91, 8.07, 13.79], [-1.44, 3.97, 13.77], [-5.22, 3.96, 13.76], [-4.74, 8.06, 13.78], [-5.28, 6.09, 14.07], [-1.36, 6.09, 14.08], [-3.33, 3.31, 14.49], [-6.64, 1.36, 14.89], [-3.33, 5.5, 14.88], [-6.65, 3.54, 15.22], [-4.69, 0.75, 15.74], [-1.96, 0.77, 15.77], [-1.41, 6.98, 16.05], [-1.92, 2.91, 15.99], [-4.75, 2.87, 15.94], [-5.24, 6.97, 16.02], [-6.65, 5.66, 16.85], [-3.32, 6.5, 16.88], [-1.84, 5.25, 17.87], [-1.44, 1.11, 17.84], [-5.24, 1.08, 17.79], [-4.75, 5.15, 17.62], [-5.33, 3.25, 17.82], [-1.39, 3.27, 17.9], [-3.34, 0.55, 18.36], [-3.38, 2.83, 18.66], [-13.28, 6.95, 7.11], [-13.29, 0.78, 7.68], [-11.39, 6.46, 8.01], [-8.54, 6.46, 8.01], [-8.08, 4.54, 8.08], [-8.5, 0.4, 8.09], [-11.43, 0.4, 8.09], [-11.85, 4.54, 8.09], [-13.29, 3.36, 9.04], [-9.96, 4.12, 9.0], [-8.57, 2.77, 9.82], [-8.08, 6.83, 9.89], [-11.85, 6.83, 9.88], [-11.37, 2.76, 9.82], [-11.89, 0.78, 10.13], [-8.03, 0.78, 10.13], [-9.96, 6.16, 10.64], [-13.29, 4.17, 10.92], [-9.97, 0.19, 10.92], [-13.29, 6.43, 11.38], [-11.31, 3.64, 11.79], [-8.62, 3.64, 11.8], [-8.06, 1.68, 12.08], [-8.53, 5.76, 12.09], [-11.4, 5.76, 12.09], [-11.88, 1.68, 12.08], [0.0, 0.39, 12.92], [-9.97, 1.13, 12.93], [-8.56, 8.04, 13.75], [-8.06, 3.97, 13.75], [-11.89, 3.97, 13.75], [-11.38, 8.05, 13.75], [-11.92, 6.08, 14.08], [-8.01, 6.08, 14.07], [-9.97, 3.34, 14.47], [-0.02, 1.37, 14.91], [-9.96, 5.49, 14.88], [-0.02, 3.56, 15.23], [-11.36, 0.77, 15.67], [-8.59, 0.78, 15.66], [-8.07, 6.98, 16.03], [-8.55, 2.89, 15.92], [-11.41, 2.89, 15.89], [-11.86, 6.98, 16.04], [-13.27, 5.69, 16.9], [-9.95, 6.57, 16.92], [-8.52, 5.24, 17.81], [-8.03, 1.14, 17.66], [-11.9, 1.16, 17.69], [-11.38, 5.25, 17.78], [-11.96, 3.33, 17.77], [-7.96, 3.28, 17.84], [-9.97, 0.75, 18.17], [-10.0, 2.91, 18.45], [-7.48, 5.23, 31.05], [-10.37, 4.87, 31.29], [-7.99, 2.93, 30.54], [-6.34, 1.56, 29.2], [-6.71, 4.62, 28.3], [-9.71, 4.34, 28.14], [-8.49, 3.34, 26.18], [-8.83, 6.35, 25.71], [-6.51, 4.45, 25.24], [-5.24, 3.34, 23.54], [-8.28, 3.29, 23.08], [-8.49, 6.39, 21.94], [-6.8, 5.16, 20.32], [-6.87, 0.12, 19.41], [-7.21, 2.81, 20.37], [-10.13, 1.95, 31.05], [-13.03, 1.59, 31.29], [-10.65, 7.85, 30.54], [-9.0, 6.48, 29.2], [-9.37, 1.34, 28.3], [-12.37, 1.06, 28.14], [-11.15, 0.06, 26.18], [-11.49, 3.07, 25.71], [-9.17, 1.17, 25.24], [-7.94, 0.16, 23.32], [-10.89, 0.01, 23.0], [-11.32, 2.88, 22.0], [-9.36, 1.58, 20.87], [-9.96, 4.78, 19.94], [-10.12, 7.56, 20.2], [-2.16, 3.59, 31.05], [-5.06, 3.23, 31.29], [-2.68, 1.29, 30.54], [-1.02, 8.12, 29.2], [-1.4, 2.98, 28.3], [-4.39, 2.7, 28.14], [-3.18, 1.7, 26.18], [-3.52, 4.71, 25.71], [-1.2, 2.81, 25.24], [-0.02, 1.79, 23.18], [-3.05, 1.36, 23.35], [-3.0, 4.33, 22.82], [-1.43, 2.88, 21.32], [-2.0, 5.89, 20.21], [-2.17, 0.57, 20.9], [-12.79, 6.87, 31.05], [-2.4, 6.51, 31.29], [-0.02, 4.57, 30.54], [-11.65, 3.2, 29.2], [-12.03, 6.25, 28.3], [-1.74, 5.98, 28.14], [-0.52, 4.98, 26.18], [-0.86, 7.99, 25.71], [-11.83, 6.09, 25.24], [-10.51, 5.22, 23.13], [-0.12, 4.79, 23.17], [-0.57, 7.69, 22.43], [-12.27, 6.33, 20.96], [-13.06, 0.76, 19.64], [-12.91, 3.89, 20.18], [-4.82, 0.31, 31.05], [-7.71, 8.15, 31.29], [-5.34, 6.21, 30.54], [-3.68, 4.84, 29.2], [-4.06, 7.89, 28.3], [-7.05, 7.62, 28.14], [-5.83, 6.62, 26.18], [-6.17, 1.44, 25.71], [-3.86, 7.73, 25.24], [-2.61, 6.65, 23.35], [-5.62, 6.33, 22.85], [-6.05, 1.24, 22.26], [-4.37, 8.02, 20.87], [-4.34, 3.05, 20.78], [-4.78, 6.22, 19.31]], "relaxed_positions_A": [[-6.64, 6.95, 7.11], [-6.64, 0.78, 7.68], [-4.74, 6.46, 8.01], [-1.89, 6.46, 8.01], [-1.43, 4.54, 8.08], [-1.86, 0.4, 8.09], [-4.78, 0.4, 8.09], [-5.21, 4.54, 8.09], [-6.64, 3.36, 9.04], [-3.32, 4.12, 9.0], [-1.92, 2.77, 9.82], [-1.44, 6.83, 9.89], [-5.21, 6.83, 9.88], [-4.72, 2.76, 9.82], [-5.25, 0.78, 10.13], [-1.39, 0.78, 10.13], [-3.32, 6.16, 10.64], [-6.64, 4.17, 10.92], [-3.32, 0.19, 10.92], [-6.64, 6.43, 11.38], [-4.67, 3.64, 11.79], [-1.98, 3.64, 11.8], [-1.41, 1.68, 12.08], [-1.89, 5.76, 12.09], [-4.75, 5.76, 12.09], [-5.23, 1.68, 12.08], [-6.64, 0.39, 12.92], [-3.32, 1.13, 12.93], [-1.9, 8.06, 13.79], [-1.42, 3.96, 13.78], [-5.22, 3.95, 13.76], [-4.74, 8.05, 13.77], [-5.29, 6.07, 14.07], [-1.36, 6.08, 14.08], [-3.32, 3.31, 14.5], [-6.66, 1.4, 14.86], [-3.32, 5.48, 14.9], [-6.66, 3.56, 15.2], [-4.68, 0.75, 15.73], [-1.95, 0.78, 15.77], [-1.41, 6.98, 16.04], [-1.94, 2.91, 16.01], [-4.74, 2.85, 15.94], [-5.23, 6.97, 16.0], [-6.64, 5.67, 16.83], [-3.32, 6.48, 16.86], [-1.89, 5.21, 17.82], [-1.43, 1.13, 17.84], [-5.25, 1.07, 17.74], [-4.72, 5.12, 17.62], [-5.33, 3.24, 17.82], [-1.38, 3.26, 17.94], [-3.35, 0.55, 18.37], [-3.41, 2.76, 18.64], [-13.28, 6.95, 7.11], [-13.29, 0.78, 7.68], [-11.39, 6.46, 8.01], [-8.54, 6.46, 8.01], [-8.08, 4.54, 8.08], [-8.5, 0.4, 8.09], [-11.43, 0.4, 8.09], [-11.85, 4.54, 8.09], [-13.29, 3.36, 9.04], [-9.96, 4.12, 9.0], [-8.57, 2.77, 9.82], [-8.08, 6.83, 9.89], [-11.85, 6.83, 9.88], [-11.37, 2.76, 9.82], [-11.89, 0.78, 10.13], [-8.03, 0.78, 10.13], [-9.96, 6.16, 10.64], [-13.29, 4.17, 10.92], [-9.97, 0.19, 10.92], [-13.29, 6.43, 11.38], [-11.31, 3.64, 11.79], [-8.62, 3.64, 11.8], [-8.06, 1.68, 12.08], [-8.53, 5.76, 12.09], [-11.4, 5.76, 12.09], [-11.88, 1.68, 12.08], [0.0, 0.39, 12.92], [-9.97, 1.13, 12.93], [-8.55, 8.04, 13.75], [-8.08, 3.97, 13.76], [-11.88, 3.97, 13.77], [-11.39, 8.05, 13.76], [-11.97, 6.09, 14.07], [-7.98, 6.08, 14.06], [-9.98, 3.3, 14.47], [-0.01, 1.4, 14.89], [-9.96, 5.53, 14.98], [-0.02, 3.57, 15.25], [-11.33, 0.79, 15.69], [-8.61, 0.79, 15.66], [-8.06, 7.01, 16.05], [-8.56, 2.9, 15.93], [-11.39, 2.9, 15.92], [-11.87, 7.02, 16.05], [-13.29, 5.7, 16.89], [-9.97, 6.4, 16.78], [-8.54, 5.22, 17.72], [-8.04, 1.08, 17.63], [-11.84, 1.13, 17.7], [-11.35, 5.25, 17.71], [-11.99, 3.34, 17.81], [-7.93, 3.28, 17.86], [-9.93, 0.99, 18.35], [-9.99, 2.96, 18.4], [-7.37, 5.24, 31.16], [-10.26, 4.88, 31.41], [-7.89, 2.94, 30.66], [-6.23, 1.58, 29.31], [-6.6, 4.63, 28.41], [-9.6, 4.35, 28.25], [-8.38, 3.35, 26.29], [-8.72, 6.37, 25.82], [-6.41, 4.46, 25.35], [-5.2, 3.34, 23.58], [-8.2, 3.33, 23.1], [-8.48, 6.47, 21.99], [-6.74, 5.15, 20.42], [-6.82, 0.07, 19.37], [-7.15, 2.78, 20.32], [-10.03, 1.96, 31.16], [-12.92, 1.61, 31.41], [-10.54, 7.86, 30.66], [-8.89, 6.49, 29.31], [-9.26, 1.35, 28.41], [-12.26, 1.07, 28.25], [-11.04, 0.07, 26.29], [-11.38, 3.09, 25.82], [-9.06, 1.18, 25.35], [-7.95, 0.26, 23.33], [-10.9, -0.01, 23.08], [-11.26, 2.88, 22.06], [-9.05, 1.35, 21.07], [-9.89, 4.75, 19.98], [-10.14, 7.55, 20.21], [-2.05, 3.6, 31.16], [-4.95, 3.25, 31.41], [-2.57, 1.3, 30.66], [-0.91, 8.13, 29.31], [-1.29, 2.99, 28.41], [-4.28, 2.71, 28.25], [-3.07, 1.71, 26.29], [-3.41, 4.73, 25.82], [-1.09, 2.82, 25.35], [0.02, 1.83, 23.27], [-3.0, 1.39, 23.4], [-2.94, 4.38, 22.88], [-1.37, 2.85, 21.33], [-1.96, 5.92, 20.18], [-2.2, 0.58, 20.91], [-12.68, 6.88, 31.16], [-2.29, 6.52, 31.41], [0.09, 4.58, 30.66], [-11.55, 3.21, 29.31], [-11.92, 6.27, 28.41], [-1.63, 5.99, 28.25], [-0.41, 4.99, 26.29], [-0.75, 8.01, 25.82], [-11.72, 6.1, 25.35], [-10.43, 5.23, 23.2], [-0.03, 4.82, 23.2], [-0.55, 7.73, 22.44], [-12.23, 6.31, 20.95], [-13.06, 0.73, 19.65], [-12.87, 3.88, 20.21], [-4.71, 0.32, 31.16], [-7.61, 8.16, 31.41], [-5.23, 6.22, 30.66], [-3.57, 4.85, 29.31], [-3.95, 7.91, 28.41], [-6.94, 7.63, 28.25], [-5.72, 6.63, 26.29], [-6.07, 1.45, 25.82], [-3.75, 7.74, 25.35], [-2.54, 6.68, 23.43], [-5.59, 6.36, 22.97], [-6.03, 1.27, 22.28], [-4.37, 7.98, 20.88], [-4.25, 3.06, 20.77], [-4.77, 6.19, 19.3]], "largest_force_eV_per_A": 0.068}, "notes_on_the_results": {"warnings": ["The joined cell has rearranged, moving an atom of Cu in LaCu₂ by 1.4 Å, and another search could end elsewhere.", "Alone, the slab of Nb₄O₅ has rearranged, moving an atom of O by 1.3 Å. Its bare levels are that slab's, and the work is measured against it."]}, "run_times": ["structure search with the learned potential PET-MAD and D3 (183 atoms): 366 s on 16 vCPUs (Intel Xeon).", "r²SCAN+rVV10 relaxation of a slab in our DFT code, 6 runs (75 to 183 atoms): 250 to 1,973 s each on 16 vCPUs (Intel Xeon).", "r²SCAN+rVV10 single point of a slab in our DFT code, 2 runs (183 atoms): 291 to 339 s each on 60 vCPUs (AMD EPYC).", "r²SCAN+rVV10 single point of a slab in our DFT code, 3 runs (75 to 108 atoms): 148 to 261 s each on 16 vCPUs (Intel Xeon)."]}